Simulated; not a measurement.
{"formula": "LiBa2Cu3Sb4", "space_group": "P-4m2", "property": "optical response and colour of a metal", "method": {"name": "r²SCAN", "program": "dft", "known_error": "In our tests on 21 metals, its reflectance near 633 nm missed the measured one by 4 percentage points in the median, but by 19 to 28 in copper, TiN and AuAl₂, and in an earlier test by 38 in VN."}, "notes": ["The spectrum is that of independent particles, without local fields or spin–orbit coupling. The free electrons' damping isn't calculated, but taken as 0.1 eV. The transitions between bands are smeared by 0.1 eV, and their lifetimes, which would smooth peaks and dips, are left out.", "A reflectance is a flat surface's at normal incidence, and the colour is that of its mirror reflection in daylight. They and ε are means over polarisations. The film is free-standing and has that mean ε, and the sunlight is AM1.5G. The sphere is far smaller than the wavelength, and a value for a range is a mean over photon energy. The dip is the lowest clear local minimum from 390 to 750 nm, and its place is only rough.", "r²SCAN puts the filled d bands of Cu too high, so any transitions from them begin too low, in a true metal by some tenths of an eV.", "The lowest plasmon is taken as the first energy at which ε₁ rises through zero with an ε₂ under 2, or under 5 if that zero is sharp. The strongest peak of energy loss can lie far higher. Over 8 eV ε₁ often grazes zero, so the plasmon can be many eV wide, and another zero could have counted. Its energy hasn't been tested against measurement."], "structure": {"cell": {"a": 4.719, "c": 10.852}, "sites": [["Li", "1a", 0, 0, 0], ["Ba", "2g", 0, 0.5, 0.241], ["Cu", "1b", 0.5, 0.5, 0], ["Cu", "2g", 0, 0.5, 0.6247], ["Sb", "1c", 0.5, 0.5, 0.5], ["Sb", "1d", 0, 0, 0.5], ["Sb", "2g", 0, 0.5, 0.8688]], "relaxed_in": "r²SCAN", "starting_structure": "a calculated one from the Alexandria database"}, "values": {"unscreened_plasma_energy_of_free_electrons_eV": 4.34, "least_unscreened_plasma_energy_over_polarisations_eV": 2.18, "polarisation_of_plasmon_and_onset": "across c", "lowest_plasmon_eV": 12.28, "interband_onset_eV": null, "reflectance_percent": {"450 nm": 40, "550 nm": 32, "633 nm": 31, "650 nm": 32}, "permittivity_at_633_nm": {"ε1": 6.2, "ε2": 6.0}, "dip_in_reflectance": {"wavelength_nm": 600, "reflectance_percent": 31}, "interband_ε2": {"0.5 eV": 27, "0.75 eV": 17, "1 eV": 9.1, "1.25 eV": 5.3, "1.5 eV": 4.9, "2 eV": 6.1, "3 eV": 14, "5 eV": 7.0}, "colour_CIELAB": {"L*": 64, "a*": 1, "b*": -9, "C*": 10}, "sunlight_absorbed_by_an_opaque_piece_percent": 52, "daylight_through_a_10_nm_film_percent": 45, "width_of_hyperbolic_range_eV": 0.23, "absorption_of_a_small_sphere_in_water_um2_per_um3": {"400 to 700 nm": 13, "700 to 1350 nm": 12}, "mean_interband_ε2_from_800_to_2500_nm": 11}, "ground_state": {"method": "r²SCAN", "program": "dft", "energy_above_hull_meV_per_atom": 0, "magnetic_order": "none"}, "notes_on_the_results": {"notes": ["The free electrons' plasma energy is 4.34 eV (5.1 across c and 2.2 along c). The plasmon is given for light polarised across c, where the crystal conducts best. That polarisation's ε₁ first rises through zero at 1.84 eV, but with an ε₂ of 5.9 that is too damped to count as a plasmon. The lowest zero that is sharp, or has little loss, is the plasmon at 12.28 eV.", "Up to 8 eV, the mean ε₂ of the transitions between bands has a local peak of 15 at 3.2 eV. For light polarised across c, the ε₂ of the transitions between bands is already over 1 at 0.3 eV, the lowest energy that is looked at, so no onset is given. A clear window, in which it stays under 1 just above the plasmon, is looked for only where the plasmon lies under 5 eV.", "At 633 nm, depending on the polarisation, it reflects 28% across c and 38% along c, a contrast of 10 points.", "Between 0.5 and 5 eV, a small sphere of it in water absorbs with its most prominent peak at 1.71 eV, where its cross-section for each volume is 18 μm² per μm³ and ε is −1.7 + 6.4i for the polarisation that absorbs most. By 5 eV that cross-section has risen further, to 72. The sphere's plasmon needs ε₁ near −3.5 and a small ε₂.", "From 1.19 eV to 1.42 eV the crystal is hyperbolic: ε₁ is negative for one polarisation and positive for another, and in both larger in size than ε₂. The loss matters least at 1.27 eV, where ε is −12 + 7.6i across c and 4.9 + 3.0i along c. Its lower end is set by the positive ε₁, and just beyond it ε is 3.3 + 3.5i along c. Its upper end is set by the negative ε₁, and just beyond it ε is −6.4 + 6.6i across c."]}, "run_times": {"this_property": ["r²SCAN single point with independent-particle optics (10 atoms, 256 k-points, 128-point k-mesh for the optics, 150 bands, k·p interpolation between the k-points): 3.4 min on 4 vCPUs (Intel Xeon)."]}}